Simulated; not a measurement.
{"formula": "Co2Ni5Pd5", "space_group": "C2/m", "property": "relaxed structure and formation energy", "method": {"name": "r²SCAN", "program": "dft", "known_error": "On magnetic metals in our tests, it missed measured formation enthalpies by 0.08 eV per atom and volumes by 2% on average. Its competing phases and elements may have used any of our builds. Put on one zero, their energies agreed within 0.13 meV per atom in nine of ten, but about one magnetic run in fifty ended in another state."}, "notes": ["A learned potential took the relaxation's first steps, and DFT finished it. No distortion of lower symmetry was looked for, except any that an order of spins or orbitals brings, so the crystal may be unstable against one.", "The hull is built from a list of measured and predicted phases of these elements, in the same method. Most of those were relaxed by a learned potential and then loosely by DFT, which in a few left the potential's cell as it was.", "In our tests the cohesive energies of 22 transition metals missed by 0.4 eV per atom on average, and a compound carries its elements' errors in proportion.", "The states at the Fermi level are averaged over about 0.1 eV.", "A label such as Ni1 counts that element's sites, in the structure's order.", "The formation energy is relative to ferromagnetic fcc Co (lower in r²SCAN than its usual form), ferromagnetic fcc Ni and fcc Pd (ferromagnetic in r²SCAN, unlike the real metal; the moments lower that metal by about 10 meV per Pd atom).", "Our list of phases has no other structure of this formula, so none was compared.", "r²SCAN puts the magnetic metals Cr, Fe and Co too low in energy beside many of their compounds, so one that has been made can seem unstable, most of all where that element is among its competing phases. In our tests, the formation energies of CoSb, Co₂P, Zr₂Co, HfCo₂, FeGe, FeSi and Cr₃Si lay about 0.1 to 0.2 eV per atom above measured ones, but those of Pt's alloys with Cr or Fe (CrPt₃, FePt, FePt₃ and Fe₃Pt) lay about as far below.", "r²SCAN can give a metal moments that are too large, or that the real one lacks, and can choose the wrong order."], "structure": {"cell": {"a": 11.277, "b": 3.584, "c": 8.377, "beta": 116.96}, "sites": [["Co", "4i", 0.3284, 0, 0.0029], ["Ni", "2a", 0, 0, 0], ["Ni", "4i", 0.088, 0, 0.7648], ["Ni", "4i", 0.1692, 0, 0.4986], ["Pd", "2d", 0, 0.5, 0.5], ["Pd", "4i", 0.2517, 0, 0.2465], ["Pd", "4i", 0.4237, 0, 0.7572]], "relaxed_in": "r²SCAN", "before_relaxation": {"source": "a calculated one from the Alexandria database", "space_group": "C2/m", "cell": {"a": 11.314, "b": 3.666, "c": 8.405, "beta": 116.91}, "sites": [["Co", "4i", 0.3274, 0, 0.0021], ["Ni", "2a", 0, 0, 0], ["Ni", "4i", 0.0885, 0, 0.7647], ["Ni", "4i", 0.1682, 0, 0.4982], ["Pd", "2d", 0, 0.5, 0.5], ["Pd", "4i", 0.2505, 0, 0.245], ["Pd", "4i", 0.4236, 0, 0.7589]]}}, "values": {"formation_energy_eV_per_atom": 0.035, "energy_above_hull_meV_per_atom": 56, "cohesive_energy_eV_per_atom": 4.4, "band_gap_eV": 0.0, "states_at_fermi_level_per_eV_per_atom": 0.92, "unenhanced_sommerfeld_coefficient_mJ_per_K2_per_mol_of_atoms": 2.16, "density_g_per_cm3": 10.38, "volume_Å3_per_atom": 12.57, "magnetic_order": "ferromagnetic", "kind_of_order_is_decided_in_this_method": true, "net_moment_μB_per_formula_unit": 9.56, "dimensions_of_bonding": 3, "is_polar": false, "nearest_neighbours_Å": {"Co–Ni": 2.49, "Co–Pd": 2.55, "Ni–Ni": 2.55, "Ni–Pd": 2.55}, "neighbours": {"Co": "5 Ni (2 at 2.49, 1 at 2.53 and 2 at 2.65 Å), 2 Co at 2.50 Å and 5 Pd at 2.55 to 2.72 Å [cuboctahedron]", "Ni1": "6 Pd (4 at 2.55 and 2 at 2.65 Å), 2 Ni at 2.58 Å and 4 Co at 2.65 Å [cuboctahedron]", "Ni2": "3 Co (2 at 2.49 and 1 at 2.53 Å), 6 Pd (2 at 2.56, 2 at 2.58 and 2 at 2.67 Å) and 3 Ni (1 at 2.58, 1 at 2.74 and 1 at 2.77 Å) [cuboctahedron]", "Ni3": "4 Ni (2 at 2.55, 1 at 2.74 and 1 at 2.77 Å) and 8 Pd (6 at 2.62, 1 at 2.66 and 1 at 2.70 Å) [cuboctahedron]", "Pd1": "8 Ni (4 at 2.62 and 4 at 2.67 Å) and 4 Pd (2 at 2.64 and 2 at 2.66 Å) [cuboctahedron]", "Pd2": "3 Co (1 at 2.55 and 2 at 2.59 Å), 6 Ni at 2.58 to 2.66 Å and 3 Pd (1 at 2.64 and 2 at 2.66 Å) [cuboctahedron]", "Pd3": "7 Ni at 2.55 to 2.70 Å, 2 Co at 2.60 and 2.72 Å and 3 Pd at 2.66 Å [cuboctahedron]"}, "lowest_mixture_of_other_formulas": [{"formula": "NiPd3", "space_group": "P4/mmm", "share_of_atoms": 0.556, "formation_energy_eV_per_atom": -0.023, "structure_is_by_analogy": true}, {"formula": "CoNi", "space_group": "Pmma", "share_of_atoms": 0.302, "formation_energy_eV_per_atom": -0.024, "structure_is_from": "our own calculations"}, {"formula": "CoNi8", "space_group": "I4/mmm", "share_of_atoms": 0.143, "formation_energy_eV_per_atom": -0.007, "structure_is_from": "Alexandria"}], "energy_above_that_mixture_meV_per_atom": 56}, "run_times": {"relaxation_and_ground_state": ["The learned potential PET-OMat, first guess at the structure, which DFT may not use (12 atoms): 10 s on 4 vCPUs (AMD EPYC).", "r²SCAN single point, 2 runs (12 atoms): 14 s (240 k-points, light settings) and 15 s (81 k-points, spin-polarised) on 4 vCPUs (AMD EPYC).", "r²SCAN single point, 33 runs (spin-polarised): from 7 s (12 atoms, 240 k-points, light settings) to 3.4 min (24 atoms, 405 k-points) on 16 vCPUs, summing to 20 min.", "r²SCAN relaxation, 4 runs (spin-polarised): from 20 s (12 atoms, 240 k-points, 6 steps) to 5.2 min (24 atoms, 144 k-points, 5 steps) on 16 vCPUs, summing to 11 min.", "r²SCAN single point, with its SCF unconverged, 5 runs (24 atoms, 120 k-points, spin-polarised, light settings): 1.9 to 6.1 min each on 16 vCPUs, summing to 15 min.", "r²SCAN single point, 6 runs (24 atoms, 120 k-points, spin-polarised, light settings): 60 s to 5.4 min each on 32 vCPUs (AMD EPYC), summing to 24 min.", "r²SCAN single point, 2 runs (24 atoms, 120 k-points, spin-polarised, light settings): 49 to 75 s each on 16 vCPUs (AMD EPYC).", "r²SCAN single point with band energies, 2 runs (12 atoms, 735 k-points, bands at 212 k-points, spin-polarised): 99 s to 1.7 min each on 16 vCPUs (Intel Xeon).", "Together these used 27 vCPU-hours."]}}